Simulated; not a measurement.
{"formula": "Mg14CdZnO16", "space_group": "Pmmm", "property": "lattice thermal conductivity", "of": {"temperature_K": 300}, "method": {"name": "the phonons' Boltzmann equation with three-phonon, four-phonon and isotope scattering, and wave-like tunnelling between branches, on forces from r²SCAN", "program": "The DFT code, phono3py 4.13 and FourPhonon 1.3, with our own scripts for the force constants", "known_error": "In our test of r²SCAN near 300 K on 44 crystals that are bonded in three dimensions, it lay typically 13% above single crystals' measured values and 50% above polycrystals', and one in ten was off by a factor of 2."}, "notes": ["Mg and Cd are ordered here on sites with like surroundings, over which a real sample may mix them at random. The conductivity is the ordered model's. Scattering by disorder is left out, so the disordered alloy's may be several times lower, above all where it mixes unlike masses.", "The conductivity is a mean over directions, for the perfect lattice as it is at 0 K, whether or not that survives to this temperature.", "The force constants were fitted to the forces in 46 randomly displaced supercells, with Born charges found by perturbation theory with r²SCAN.", "The strongest bonds set the cubic forces' share, which says little of a loosely held atom.", "The carriers' medians are weighted by the heat that each mode carries, and that of the free path needn't be the product of the other two. These medians follow whichever modes still carry the heat, so more scattering can raise them.", "Branches are counted from the lowest at each wavevector.", "The phonons' mesh has 225 wavevectors, and a listed mode's share of the heat is that of all its equivalent wavevectors together. The modes nearest Γ also stand for the longer waves that the mesh misses, so their shares, and those of the lowest frequencies, depend on the mesh.", "Tunnelling between branches is in the conductivity, and is left out of the shares of the heat and of the medians.", "The grains' walls are taken to scatter every phonon. The values by axis within one grain have the bulk crystal's tunnelling.", "This cell is nearly made up of copies of a smaller one, whose branches it folds together, so tunnelling's share isn't settled. In our test, on structures that a learned potential relaxed and with its forces, practically pure MgO, Si and AlN in cells of 16 to 64 atoms got 11 to 25% less conductivity than in their own cells, and up to 22% of it counted as tunnelling, against under 1%.", "Wavevectors q are in the reciprocal axes of the conventional cell.", "The remaining notes are on the crystal's structure and ground state.", "The gap in r²SCAN is typically 20 to 30% too narrow, by our tests."], "structure": {"cell": {"a": 4.261, "b": 8.492, "c": 8.517}, "sites": [["Mg", "1a", 0, 0, 0], ["Mg", "1e", 0, 0.5, 0], ["Mg", "2o", 0.5, 0.2507, 0], ["Mg", "2p", 0.5, 0.2558, 0.5], ["Mg", "2s", 0.5, 0, 0.2448], ["Mg", "2t", 0.5, 0.5, 0.2494], ["Mg", "4u", 0, 0.2529, 0.2471], ["Cd", "1c", 0, 0, 0.5], ["Zn", "1g", 0, 0.5, 0.5], ["O", "1b", 0.5, 0, 0], ["O", "1d", 0.5, 0, 0.5], ["O", "1f", 0.5, 0.5, 0], ["O", "1h", 0.5, 0.5, 0.5], ["O", "2m", 0, 0.2517, 0], ["O", "2n", 0, 0.264, 0.5], ["O", "2q", 0, 0, 0.2352], ["O", "2r", 0, 0.5, 0.2429], ["O", "4v", 0.5, 0.2497, 0.251]], "relaxed_in": "r²SCAN", "starting_structure": "a calculated one from the Alexandria database"}, "values": {"conductivity_W_per_m_K": 16, "conductivity_by_axis_W_per_m_K": {"a": 18, "b": 16, "c": 15}, "isotopically_pure_conductivity_W_per_m_K": 17, "conductivity_in_100_nm_grains_W_per_m_K": 7.6, "conductivity_by_axis_within_one_100_nm_grain_W_per_m_K": {"a": 9.0, "b": 7.5, "c": 6.1}, "frequency_below_which_heat_is_carried_in_100_nm_grains_cm-1": {"50%": 156, "90%": 354}, "percent_of_heat_by_the_lowest_three_branches_in_100_nm_grains": 44, "lattice_thermal_diffusivity_mm2_per_s": 5.0, "isochoric_heat_capacity_MJ_per_m3_K": 3.28, "heat_carriers": {"median_free_path_nm": 220, "median_speed_km_per_s": 5.3, "median_lifetime_ps": 47, "percent_of_heat_capacity_that_carries_half_the_heat": 0.14}, "frequency_below_which_heat_is_carried_cm-1": {"50%": 66, "90%": 271}, "percent_of_heat_by_frequency_cm-1": {"0 to 50": 38, "50 to 100": 29, "100 to 150": 9, "150 to 200": 5, "200 to 250": 6, "250 to 300": 5, "300 to 350": 2, "over 350": 5}, "percent_of_heat_by_branch": {"1": 24, "2": 41, "3": 9, "4": 1, "5": 1, "6": 2, "7 to 96": 21}, "modes_that_carry_the_most_heat": [{"branch": 2, "at": "q = (0, 1/5, 0)", "equivalent_wavevectors": 2, "frequency_cm-1": 44, "speed_km_per_s": 5.4, "lifetime_ps": 170, "percent_of_heat": 6.9}, {"branch": 1, "at": "q = (0, 0, 1/5)", "equivalent_wavevectors": 2, "frequency_cm-1": 44, "speed_km_per_s": 5.4, "lifetime_ps": 170, "percent_of_heat": 6.8}, {"branch": 2, "at": "q = (1/9, 0, 0)", "equivalent_wavevectors": 2, "frequency_cm-1": 49, "speed_km_per_s": 5.4, "lifetime_ps": 140, "percent_of_heat": 6.7}, {"branch": 1, "at": "q = (0, 1/5, 0)", "equivalent_wavevectors": 2, "frequency_cm-1": 44, "speed_km_per_s": 5.5, "lifetime_ps": 150, "percent_of_heat": 6.1}, {"branch": 2, "at": "q = (0, 0, 1/5)", "equivalent_wavevectors": 2, "frequency_cm-1": 44, "speed_km_per_s": 5.5, "lifetime_ps": 150, "percent_of_heat": 6.1}, {"branch": 1, "at": "q = (1/9, 0, 0)", "equivalent_wavevectors": 2, "frequency_cm-1": 49, "speed_km_per_s": 5.4, "lifetime_ps": 120, "percent_of_heat": 5.6}, {"branch": 2, "at": "q = (0, 1/5, 1/5)", "equivalent_wavevectors": 4, "frequency_cm-1": 62, "speed_km_per_s": 5.2, "lifetime_ps": 80, "percent_of_heat": 5.3}, {"branch": 2, "at": "q = (1/9, 0, 1/5)", "equivalent_wavevectors": 4, "frequency_cm-1": 66, "speed_km_per_s": 5.3, "lifetime_ps": 65, "percent_of_heat": 4.5}], "heat_capacity_weighted_anharmonic_linewidth_percent_of_frequency": 1.3, "cubic_forces_at_classical_thermal_displacements_percent_of_harmonic": 13, "four_phonon_percent_of_heat_carrying_phonons_scattering": 4, "tunnelling_percent_of_conductivity": null}, "ground_state": {"method": "r²SCAN", "program": "dft", "energy_above_hull_meV_per_atom": 37, "magnetic_order": "none"}, "notes_on_the_results": {"notes": ["The conductivity would be 5% higher without four-phonon scattering, and unchanged in the relaxation-time approximation.", "Our own correction for the longest sound waves, which phono3py's mesh samples poorly, gives 22% of the conductivity.", "Tunnelling isn't calculated again for the mean values without four-phonon scattering, with one isotope of each element and in grains, but is held at 1.2 W/(m K).", "By the fitted force constants, the lowest optical mode at Γ is 126 cm⁻¹, moving the atoms mostly along a, with 70% of its kinetic energy on Cd, 13% on O and 12% on Mg; and the lowest mode of the waves that double the cell, at q = (0, 0, 1/2), is 92 cm⁻¹, moving the atoms mostly along a, with 51% of its kinetic energy on Cd, 18% on Mg, 16% on O and 14% on Zn.", "A separate calculation of its harmonic spectrum, by frozen waves, found no imaginary mode at its own wavevectors."]}, "run_times": {"this_property": ["Drawing of randomly displaced supercells: 3 s on 4 vCPUs (Intel Xeon).", "r²SCAN single point, 50 runs: from 9 s (96 atoms, 4 k-points) to 81 s (160 atoms, 2×2×2 k-mesh) on 16 vCPUs (AMD EPYC), summing to 16 min.", "r²SCAN DFPT permittivity and Born charges with their ground state (32 atoms, 32 k-points, further k-points of its own for the field's response): 27 s on 16 vCPUs (AMD EPYC).", "phono3py and FourPhonon, phonon Boltzmann transport with three-phonon scattering and randomly sampled four-phonon processes, after a fit of force constants to given forces (32 atoms, 225 three-phonon q-points): 7.8 min on 16 vCPUs (AMD EPYC).", "Together these used 6.6 vCPU-hours."]}}